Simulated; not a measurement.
{"formula": "BAsO4", "space_group": "I-4", "property": "effective masses", "method": {"name": "r²SCAN without spin–orbit coupling or phonons, as the bare bands' conductivity masses, averaged over each edge's carriers at 300 K", "program": "The DFT code and BoltzTraP2 26.3.1"}, "notes": ["A carrier's mass is the harmonic mean over directions.", "The distance to the next band is the least at one k-point, among the states within 0.1 eV of the edge.", "Coordinates of k are in the reciprocal axes of the conventional cell.", "The remaining notes are on the crystal's structure and ground state.", "The gap in r²SCAN is typically 20 to 30% too narrow, by our tests."], "caution": "Some of these results are doubtful; see the notes after them.", "structure": {"cell": {"a": 4.486, "c": 6.813}, "sites": [["B", "2a", 0, 0, 0], ["As", "2c", 0, 0.5, 0.25], ["O", "8g", 0.1579, 0.2246, 0.1175]], "relaxed_in": "r²SCAN", "starting_structure": "a measured one from the Crystallography Open Database"}, "values": {"electron_mass_mₑ": 0.67, "electron_masses_by_direction_mₑ": {"in the ab plane": 0.71, "along c": 0.62}, "electron_density_of_states_mass_mₑ": 0.66, "effective_density_of_conduction_states_at_300_K_per_cm3": 1.3e+19, "conduction_bottom_at": "Γ", "distance_to_the_next_conduction_band_eV": 2.98, "hole_mass_mₑ": 3.1, "hole_masses_by_direction_mₑ": {"in the ab plane": 3.5, "along c": 2.5}, "hole_density_of_states_mass_mₑ": 8.8, "effective_density_of_valence_states_at_300_K_per_cm3": 6.6e+20, "valence_top_at": "zone-boundary point k = (0.5, 0, 0.5)", "distance_to_the_next_valence_band_eV": 0.0}, "ground_state": {"method": "r²SCAN", "program": "dft", "energy_above_hull_meV_per_atom": 0, "magnetic_order": "none"}, "notes_on_the_results": {"notes": ["The remaining notes are on the crystal's structure and ground state.", "An estimate puts this formula's other structure higher. It rests on a stored DFT result in the DFT code's r²SCAN+rVV10, shifted by a fit to the scale of the DFT code's r²SCAN. Only the shift depends on a structure that a learned potential relaxed."], "on_the_method": {"known_error": "We have no test on bands as narrow as its holes', whose masses depend strongly on the functional, and whose real carriers often hop as small polarons, while in our tests the electrons' masses of 12 semiconductors were 8% off HSE06's."}}, "run_times": {"this_property": ["r²SCAN single point with band energies, 5 runs (6 atoms, 5×5×5 k-mesh): from 8 s to 24 s (both of those: bands at 320 k-points) on 4 vCPUs, summing to 80 s.", "BoltzTraP2, band interpolation and Boltzmann transport (6 atoms, 4 bands, 588 irreducible k-points): 8 s on 4 vCPUs (AMD EPYC).", "Together these used 5.9 vCPU-minutes."]}}